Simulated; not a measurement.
{"formula": "Cs2NaMoBr6", "space_group": "Fm-3m", "property": "altermagnetism and spin splitting", "method": {"name": "r²SCAN+U+rVV10 (U = 2.7 eV on Mo)", "program": "dft", "known_error": "Its classing of a given order agreed with a second analysis for all 137 antiferromagnets in our tests, so it is as sure as the calculated order and structure."}, "notes": ["The remaining notes are on the crystal's structure and ground state.", "r²SCAN+U+rVV10 can choose the wrong magnetic order, or give one to a crystal that really has none."], "caution": "The crystal's structure or ground state is in some doubt; see the notes after the results.", "values": {"is_altermagnet": false, "largest_spin_moment_within_a_sphere_μB": 2.31}, "structure": {"cell": {"a": 10.935}, "sites": [["Cs", "8c", 0.25, 0.25, 0.25], ["Na", "4a", 0, 0, 0], ["Mo", "4b", 0.5, 0.5, 0.5], ["Br", "24e", 0.2607, 0, 0]], "relaxed_in": "r²SCAN+U+rVV10 (U = 2.7 eV on Mo)", "starting_structure": "a calculated one from the Materials Project"}, "ground_state": {"method": "r²SCAN+U+rVV10", "program": "dft", "energy_above_hull_meV_per_atom": 0, "magnetic_order": "antiferromagnetic"}, "notes_on_the_results": {"notes": ["In the calculated order, spins are opposed in 2/3 of the Mo–Mo pairs at 7.73 Å and in none at 10.94 Å. The real crystal's pattern can be another.", "It isn't an altermagnet, since a translation takes one spin's atoms to the other's, which makes the two spins' bands the same at every k-point. None of the orders that were searched is one.", "The remaining notes are on the crystal's structure and ground state.", "The gap in r²SCAN+U+rVV10 may be too narrow, but a U on Mo or W can also open a gap in a crystal that is really a metal."]}}